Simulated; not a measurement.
{"formula": "Mg3NiRh2Zn3", "space_group": "P-62m", "property": "Bader charges", "method": {"name": "r²SCAN, with Bader's analysis of the density", "program": "our DFT code", "known_error": "In our tests on over 100 crystals, our DFT code's and VASP's mean charges of an element differed by 0.01 e in the median, and by about 0.3 e at most, in perchlorates, where our DFT code's match a calculation with all the electrons."}, "notes": ["A Bader charge is not an oxidation state: in a salt it's usually smaller, and in an alloy it also counts how the atoms share the space.", "Our own script averages the atoms' charges, and gives any maximum of the density on a bond between two like atoms of a non-metal or metalloid to those atoms.", "Electrons between the atoms, as in an electride, count as an atom's unless the density has a maximum there."], "values": {"mean_charges_e": {"Mg": 1.58, "Ni": -0.71, "Rh": -1.73, "Zn": -0.19}, "mean_basin_volumes_Å3": {"Mg": 5.6, "Ni": 16.7, "Rh": 25.2, "Zn": 16.5}}, "structure": {"cell": {"a": 7.2, "c": 2.968}, "sites": [["Mg", "3f", 0.3828, 0, 0], ["Ni", "1a", 0, 0, 0], ["Rh", "2d", "1/3", "2/3", 0.5], ["Zn", "3g", 0.7194, 0, 0.5]], "relaxed_in": "r²SCAN", "starting_structure": "a calculated one from the Alexandria database"}, "ground_state": {"method": "r²SCAN", "program": "our DFT code", "energy_above_hull_meV_per_atom": 92, "magnetic_order": "none"}, "run_times": {"this_property": ["Our DFT code, r²SCAN single point with Bader charges (9 atoms, 833 k-points): 40 s on 4 vCPUs (AMD EPYC)."]}}